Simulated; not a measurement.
{"subject": "Diffusion of one Ir adatom on Ir(111) with Ga in a quarter of its top layer", "series": ["Ir adatoms on Ir(111), with a solute in a quarter of its top layer, in which the solute changes"], "substrate": "The cell has Ga₄Ir₆₀ and one adatom, in 10.84 × 10.84 Å at 60°, and is 22.1 Å high. It was cut from the fcc crystal (a = 3.834 Å in r²SCAN+rVV10), with close-packed rows along x, and its lowest 32 atoms are held. The added element's arrangement is a chosen model, p(2×2), and wasn't compared with others, such as mixed, clustered or misfitted ones. The clean slab was relaxed in each semilocal method, also from one random shake, which found nothing lower by over 0.02 eV. No other reconstruction was tried, whatever the real face does.", "method": {"r²SCAN+rVV10": "Plane-wave PAW in the DFT code, with a cutoff of 570 eV (the middle of a smooth one), 3 × 3 k-points centred on Γ, Gaussian smearing of 0.15 eV extrapolated to zero, and a dipole correction. Spin is collinear, with a free moment. Each site and saddle is converged to 0.03 eV/Å on DFT's own forces, and each saddle's DFT curvature along its path is negative or nearly zero, unless a doubt says otherwise. Forces had an SCF tolerance of 1e-6 eV an atom, which is looser than the default. Each energy had the default, and the program's search for lower electronic states.", "PBEsol": "Converged in the same way at its own lattice constant (-0.1%), with a cutoff of 420 eV. Its points began at r²SCAN+rVV10's, and it had no search of its own for other sites or paths.", "RPBE": "Converged in the same way at its own lattice constant (+1.4%), with a cutoff of 420 eV. Its points began at r²SCAN+rVV10's, and it had no search of its own for other sites or paths.", "search": "The learned potential PET-MAD-S v1.6.0 and then PET-OMAD-S v1.0.0, corrected to this case's 28 r²SCAN+rVV10 points, proposed the structures. From 12 unlike places it found 4 sites and traced 6 paths between sites, and 6 exchanges with one surface atom, of which DFT followed the lowest if it came within about 0.6 eV of the hops. Every energy here is DFT's, but which sites a saddle joins, and the stability of each point in other directions, rest on that corrected potential.", "left_out": "The energies have no zero-point or thermal part, and no spin–orbit coupling. The cell is neutral, and the surface has no defects but those named."}, "known_errors": ["No measurement on a strained, capped, alloyed or partly covered metal was compared. Against 87 measured barriers on flat faces, mostly of metals, r²SCAN+rVV10's median error is 26% (0.08 eV), more often too high than too low, which misses our mark of 20%. Between cases that share an adatom or a substrate and differ by over 0.1 eV, it has the right order in 169 of 186 pairs, with a mean error of 47% of the mean difference. The measurements have errors too, and those of different laboratories sometimes differ severalfold. On the 67 that all three have, the median errors are 25% in r²SCAN+rVV10, 26% in PBEsol and 19% in RPBE.", "Against 26 measured adsorption energies of metal atoms, nearly all on metals, r²SCAN+rVV10's median error is 26% (0.53 eV; always guessing the measured median gives 15%), and it binds too strongly in 21. That misses our mark of 10%.", "A harder search from other starts, begun on another potential, was made for 24 random cases of this sort. It changed none of 31 barriers by over 0.03 eV, and 2 more had a value in only one of the searches. Rearranged structures are only met by chance, and it met one over 0.1 eV below the usual search's lowest in 1 of those cases. In one its lowest site was 1.6 eV (20%) higher.", "In 15 random cases on flat metals, two more layers with a finer k-mesh and more vacuum changed barriers by a mean of 0.01 eV (2% of their mean size) and at most 0.03 eV, and adsorption energies by a mean of 0.04 eV (1% or less of their mean size) and at most 0.14 eV. In 1 case the larger cell gave no barrier. In one more the two cells' lowest sites were unlike structures, 2.8 eV apart.", "In 11 random cases on flat metals, a wider cell changed barriers by a mean of 0.01 eV (3% of their mean size) and at most 0.07 eV, and adsorption energies by a mean of 0.04 eV (1% of their mean size) and at most 0.11 eV. In one more the two cells' lowest sites were unlike structures, 1.1 eV apart."], "meanings": "An adsorption energy is from the clean slab and the free atom, and is negative where the atom binds. A barrier for hopping is the highest saddle on the lowest route that was found from the adatom's lowest site to a copy of it, less that site's energy. A structure counts as rearranged, and not as a site, if an atom of the slab has left its place, or if the adatom lies over 2 Å below where it would touch the slab from above (by covalent radii). In an exchange the adatom takes a surface atom's place, and that atom becomes the adatom. Its barrier also counts from the lowest site.", "energies_eV": {"barrier for hopping, in the easiest direction": {"r²SCAN+rVV10": 0.371, "PBEsol": 0.373, "RPBE": 0.332}, "barrier for exchange with a surface atom": {"r²SCAN+rVV10": 0.579, "PBEsol": 0.644, "RPBE": 0.582}, "adsorption energy": {"r²SCAN+rVV10": -5.641, "PBEsol": -6.292, "RPBE": -4.899}, "energy after an exchange, from the adatom's lowest site": {"r²SCAN+rVV10": -2.005}}, "agreement_between_methods": ["The barrier for hopping spans 0.041 eV among these 3 methods, or 11% of their mean size.", "The adsorption energy spans 1.393 eV among these 3 methods, or 25% of their mean size.", "Of the easiest hop and exchange, the easiest hop is lower in r²SCAN+rVV10, PBEsol and RPBE.", "They agree on the sign of each energy that more than one of them gives."], "rates_per_second": {"about": "At 25, 100, 250 and 400 °C, for crossing one copy of that saddle from the site that its barrier counts from, by transition-state theory with no tunnelling or recrossing. Every method takes r²SCAN+rVV10's prefactors, which treat the adatom alone, on a held slab, as a quantum harmonic oscillator. The prefactors haven't been checked against measurements, and an error of 0.1 eV in a barrier changes a rate 49-fold at 25 °C and 5.6-fold at 400 °C.", "hopping, in the easiest direction": {"prefactor": "3.1e12, 3.1e12, 3.1e12, 3.1e12 (from vibrations of 3.0, 3.3 and 4.7 THz at the site, and 3.1 and 4.9 THz across the saddle)", "r²SCAN+rVV10": "1.7e6, 3.0e7, 8.2e8, 5.1e9", "PBEsol": "1.5e6, 2.8e7, 7.9e8, 5.0e9", "RPBE": "7.6e6, 1.0e8, 2.0e9, 1.0e10", "fastest_over_slowest": "4.9, 3.6, 2.5, 2"}, "exchange with a surface atom": {"prefactor": "3.1e12, 3.1e12, 3.1e12, 3.1e12 (assumed to be that for hopping in the easiest direction, so these rates may be tenfold off or more)", "r²SCAN+rVV10": "5.1e2, 4.7e4, 8.1e6, 1.4e8", "PBEsol": "4.0e1, 6.2e3, 1.9e6, 4.6e7", "RPBE": "4.5e2, 4.3e4, 7.6e6, 1.4e8", "fastest_over_slowest": "13, 7.5, 4.2, 3.1"}}, "routes_in_r²SCAN+rVV10": {"barrier for hopping, in the easiest direction": "Routes of this height span the whole plane. On the corrected potential one of them has 4 moves, of 1.6, 1.6, 1.5 and 1.5 Å, and advances by (-5.4, 0.0) Å.", "barrier for exchange with a surface atom": "On the corrected potential the Ga atom that is pushed out ends 2.7 Å from where the adatom was."}, "sites_and_saddles_in_r²SCAN+rVV10": {"lowest site": {"place": "an hcp hollow (above an atom of the second layer)", "nearest_neighbours_A": "1 Ga at 2.38, 2 Ir at 2.41", "height_over_the_clean_slab's_outermost_atom_A": 1.48, "most_displaced_atom_of_the_slab": "Ga, by 0.41 Å", "adatom's_Bader_charge_e": -0.27, "adatom's_Hirshfeld_moment_muB": 0.46, "cell's_moment_muB": 0.95, "change_in_the_work_function_eV": -0.34, "atoms_around_the_adatom_A": "Ir 0.00 0.00 0.00; Ga 1.68 0.97 -1.39; Ir -0.05 -1.74 -1.66; Ir -1.53 0.83 -1.66; Ir 2.70 -1.58 -1.70; Ir -0.02 3.13 -1.70; Ir -2.77 -1.60 -1.71; Ir -0.03 -0.02 -3.85"}, "saddle of the hop": {"energy_over_the_lowest_site_eV": 0.371, "place": "a bridge", "nearest_neighbours_A": "2 Ir at 2.40", "height_over_the_clean_slab's_outermost_atom_A": 1.68, "most_displaced_atom_of_the_slab": "Ir, by 0.18 Å", "adatom's_Bader_charge_e": -0.17, "adatom's_Hirshfeld_moment_muB": 1.22, "cell's_moment_muB": 2.28, "change_in_the_work_function_eV": -0.43, "adatom's_rough_share_of_the_motion_along_the_path": 0.89, "atoms_around_the_adatom_A": "Ir 0.00 0.00 0.00; Ir 1.51 0.02 -1.86; Ir -1.51 0.02 -1.86; Ga 0.00 -2.41 -1.61; Ir 0.00 2.31 -1.85; Ga 2.75 2.37 -1.70; Ga -2.75 2.37 -1.70; Ir 2.73 -2.41 -1.92; Ir -2.73 -2.41 -1.92; Ir 0.00 -0.84 -4.05"}, "saddle of the exchange": {"energy_over_the_lowest_site_eV": 0.579, "nearest_neighbours_A": "1 Ga at 2.32, 2 Ir at 2.42", "height_over_the_clean_slab's_outermost_atom_A": 1.04, "most_displaced_atom_of_the_slab": "Ga, by 1.65 Å, with its neighbours 1 Ir at 2.32, 2 Ir at 2.42 Å", "adatom's_Bader_charge_e": -0.27, "adatom's_Hirshfeld_moment_muB": 0.62, "cell's_moment_muB": 1.22, "change_in_the_work_function_eV": -0.14, "adatom's_rough_share_of_the_motion_along_the_path": 0.61, "atoms_around_the_adatom_A": "Ir 0.00 0.00 0.00; Ga 0.00 -2.31 0.14; Ir -1.54 1.38 -1.26; Ir 1.54 1.38 -1.26; Ir 2.38 -1.16 -1.19; Ir -2.39 -1.16 -1.19; Ir 0.00 0.42 -3.43; Ir 0.00 3.63 -1.27; Ir 1.33 -1.95 -3.41; Ir -1.34 -1.95 -3.41; Ir 1.40 -3.71 -1.26; Ir -1.40 -3.71 -1.26"}, "end of the exchange": {"energy_over_the_lowest_site_eV": -2.005, "nearest_neighbours_A": "1 Ga at 2.51, 2 Ir at 2.62, 4 Ir at 2.70, 1 Ir at 2.77, 2 Ir at 2.87", "height_over_the_clean_slab's_outermost_atom_A": -0.17, "most_displaced_atom_of_the_slab": "Ga, by 2.32 Å, with its neighbours 1 Ir at 2.48, 1 Ir at 2.49, 1 Ir at 2.51 Å", "place": "in the place of the atom that it pushed out", "adatom's_Bader_charge_e": -0.15, "adatom's_Hirshfeld_moment_muB": 0.0, "change_in_the_work_function_eV": -0.28, "atoms_around_the_adatom_A": "Ir 0.00 0.00 0.00; Ga -1.45 -0.84 1.86; Ir 1.27 2.28 -0.04; Ir 2.61 -0.04 -0.04; Ir 1.28 -0.84 -2.22; Ir -0.09 1.52 -2.22; Ir -1.42 2.29 -0.04; Ir 1.28 -2.38 -0.04; Ir -1.45 -0.84 -2.20; Ir -2.87 -0.01 -0.01; Ir -1.44 -2.48 -0.01; Ir 2.64 1.52 -2.20; Ir -2.79 1.51 -2.19; Ir -0.08 -3.17 -2.20"}, "other site 1": {"energy_over_the_lowest_site_eV": 0.176, "place": "an fcc hollow (above no atom of the second layer)", "nearest_neighbours_A": "1 Ga at 2.38, 2 Ir at 2.41", "height_over_the_clean_slab's_outermost_atom_A": 1.54, "most_displaced_atom_of_the_slab": "Ga, by 0.40 Å", "adatom's_Bader_charge_e": -0.27, "adatom's_Hirshfeld_moment_muB": 0.66, "cell's_moment_muB": 1.37, "change_in_the_work_function_eV": -0.32, "atoms_around_the_adatom_A": "Ir 0.00 0.00 0.00; Ga 0.00 1.87 -1.46; Ir 1.44 -0.96 -1.68; Ir -1.44 -0.96 -1.68; Ir 2.72 1.50 -1.75; Ir -2.72 1.50 -1.75; Ir 0.00 -3.25 -1.77; Ir 1.35 0.68 -3.89; Ir -1.35 0.68 -3.89"}}, "clean_surface": {"work_function_eV": {"r²SCAN+rVV10": 5.32, "PBEsol": 5.29, "RPBE": 5.0}, "top_layer's_d_band_centre_from_the_Fermi_level_eV": {"r²SCAN+rVV10": {"Ir": -2.09}}}, "free_atom": {"moment_muB": {"r²SCAN+rVV10": 3.0, "PBEsol": 3.0, "RPBE": 3.0}}, "run_times": ["r²SCAN+rVV10 relaxation of a bulk metal in the DFT code (1 atoms): 12 s on 8 vCPUs (AMD EPYC).", "r²SCAN+rVV10 relaxation of a clean slab (64 atoms): 1,448 s on 16 vCPUs (AMD EPYC).", "search for sites and paths on the learned potential PET-MAD-S v1.6.0 (65 atoms): 872 s on 8 vCPUs (AMD EPYC).", "r²SCAN+rVV10 single points that steer the search in the DFT code, 7 runs (65 atoms): 176 to 297 s each on 16 vCPUs (AMD EPYC, Intel Xeon).", "search for sites and paths on the learned potential PET-OMAD-S v1.0.0, corrected to the DFT points so far, 3 runs (65 atoms): 139 to 301 s each on 8 vCPUs (AMD EPYC, Intel Xeon).", "r²SCAN+rVV10 points that settle a minimum, and its search for lower states, in the DFT code, 3 runs (65 atoms): 688 to 1,605 s each on 16 vCPUs (AMD EPYC, Intel Xeon).", "r²SCAN+rVV10 points that settle a saddle, and its search for lower states, in the DFT code, 3 runs (65 atoms): 964 to 1,834 s each on 16 vCPUs (AMD EPYC, Intel Xeon).", "r²SCAN+rVV10 single point of a clean slab, with the search for lower states, in the DFT code (64 atoms): 1,625 s on 16 vCPUs (AMD EPYC).", "r²SCAN+rVV10 states of a free atom in the DFT code (1 atoms): 242 s on 8 vCPUs (AMD EPYC).", "r²SCAN+rVV10 single points for the adatom's vibrations in the DFT code, 2 runs (65 atoms): 468 to 893 s each on 16 vCPUs (AMD EPYC).", "PBEsol relaxation of a bulk metal in the DFT code (1 atoms): 8 s on 8 vCPUs (AMD EPYC).", "PBEsol relaxation of a clean slab, 2 runs (64 atoms): 25 to 322 s each on 16 vCPUs (AMD EPYC).", "PBEsol single point of a clean slab, with the search for lower states, in the DFT code (64 atoms): 207 s on 16 vCPUs (AMD EPYC).", "PBEsol states of a free atom in the DFT code (1 atoms): 30 s on 8 vCPUs (AMD EPYC).", "PBEsol points that settle a minimum, and its search for lower states, in the DFT code, 2 runs (65 atoms): 282 to 292 s each on 16 vCPUs (Intel Xeon).", "PBEsol points that settle a saddle, and its search for lower states, in the DFT code, 3 runs (65 atoms): 321 to 662 s each on 16 vCPUs (AMD EPYC, Intel Xeon).", "RPBE relaxation of a bulk metal in the DFT code (1 atoms): 9 s on 8 vCPUs (AMD EPYC).", "RPBE relaxation of a clean slab, 2 runs (64 atoms): 23 to 363 s each on 16 vCPUs (AMD EPYC, Intel Xeon).", "RPBE single point of a clean slab, with the search for lower states, in the DFT code (64 atoms): 230 s on 16 vCPUs (AMD EPYC).", "RPBE states of a free atom in the DFT code (1 atoms): 49 s on 8 vCPUs (AMD EPYC).", "RPBE points that settle a minimum, and its search for lower states, in the DFT code, 2 runs (65 atoms): 332 to 380 s each on 16 vCPUs (AMD EPYC, Intel Xeon).", "RPBE points that settle a saddle, and its search for lower states, in the DFT code, 3 runs (65 atoms): 321 to 347 s each on 16 vCPUs (AMD EPYC)."]}